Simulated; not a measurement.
{"series": "Guests making the same hops into vacancies of amorphous Ni₅₀Zr₅₀, in which only the guest changes", "guest": "Ge", "host": "amorphous Ni₅₀Zr₅₀", "what": "One Ge atom on a site of Ni or Zr, hopping into a vacancy of that site's element beside it. A real glass needn't diffuse by vacancies, which can close up, above all when it's warm.", "method": "Plane-wave PAW DFT in our DFT code, in neutral cells at the host's own lattice, with a Gaussian smearing of 0.1 eV and no vibrational terms. r²SCAN relaxed the atoms to about 0.025 eV/Å, and ran climbing-image elastic bands to 0.06, at the one k-point (¼, ¼, ¼) and without the program's default test that a top has only one unstable direction. Its energies are single points with a search for lower electronic states, on a shifted 2×2×2 mesh, with a smooth cutoff centred on 510 eV, and are extrapolated to no smearing. PBEsol and RPBE have the same structures, scaled to the host's volume in that functional, with no relaxation or search of their own, so a very low barrier can come out negative. They start from r²SCAN's state, or for a foreign guest from V to Ni afresh, with a moment on it.", "search": "The learned potential PET-MAD-S 1.6 tried 96 random vacancies, each with up to three of its nearest like atoms. 54 stayed open at both ends of a hop with a barrier, and each took its easiest such hop. r²SCAN ran 12 of them for the host's own atom, and these are among those that it confirmed. So they aren't a fair sample of all its sites, and probably favour that atom over a guest. A guest starts from that atom's band. The potential also relaxed three bowed paths for it, and r²SCAN ran the lowest that went another way, if that was about as low. Other neighbours' hops, and the vacancy's way back round the guest, weren't tried.", "definitions": "The substitution energy is that of exchanging a host atom for the guest, with both elements as reservoirs. It and the binding count from any lower state to which the host relaxed once its atom was put back (host_settled_by_eV). A vacancy's formation energy is against its own element too. The binding is positive where the guest makes the vacancy cheaper to form. The barrier is the path's top over its start. The activation over the host's own atom is the guest's barrier, less that atom's on the same hop and less the binding. An element's reference is its crystal, relaxed in each functional: diamond-type Ge; face-centred cubic Ni (μB an atom: 0.7 in r²SCAN, 0.6 in PBEsol, 0.7 in RPBE); hexagonal close-packed Zr. A rate is (kT/h) exp(−barrier/kT), with that prefactor assumed, for a guest that is already at the start. It ignores the hop back, and so is no rate of diffusion. Neighbours lie within 0.45 Å of the sum of the two covalent radii. Charges and volumes are Bader's, and are null where the program warned of unstable basins at or beside the guest, and for Be, whose charges proved erratic. Moments are Hirshfeld's, and in a host that is otherwise no magnet a small one on the cell alone may be an artefact. atoms_near lists those within 3.6 Å of the guest, by their x, y and z from it in Å. band is at the one k-point, and gives each image's distance of the guest from its start in Å, and its energy in eV. Of the other bands, an unfinished one was usually stopped as too high, so its top is no saddle, and one to no well ends under 0.05 eV below its top. band's_warnings are the program's own codes. estimated_change_at_a_relaxed_volume_eV comes from the pressures and the bulk modulus, and isn't included in any value.", "lab_check": "This missed its check. In 14 cases in glasses of metals alone, changes between guests in the main method's mean activation over the host's own atom were set against those in measured activation energies of diffusion (Hahn et al., 1987; Dörner and Mehrer, 1991; Sharma et al., 1994; Faupel et al., 2003). They were off by a mean of 0.28 eV, or 99% of their measured size, and 3 of the 6 over 0.3 eV had the right sign. No barrier, binding, substitution energy or vacancy's energy was checked by itself.", "known_errors": "Sites differ, and one guest's barriers in one host scatter by a median 60% of their mean. A missed path leaves a barrier too high. Twice as many bowed paths from another seed moved 48 barriers by a mean of 0.000 eV (0.0% of their mean size). Going from the one k-point to the mesh moved 1309 barriers of voids and vacancies by a mean of 0.05 eV (5% of their mean size), and a 3×3×3 mesh then moved 16 voids' barriers by a mean of 0.02 eV (1% of their mean size). VASP's r²SCAN, on the same structures, differed from 23 barriers by a mean of 0.005 eV (0.5% of their mean size). The test of a top's order left 13 voids' barriers unchanged, 12 of them in metallic glasses. Three more, in trial cells of nitrides, gave no comparison, as the repeat found a lower start. No larger cell was tried.", "the_host": {"cells": "3 periodic cells with no surface, chosen from four or five for a low energy and no strong Bragg peak, though so small a cell can be partly ordered or demixed. Learned potentials quenched them from the melt (NEP89, under 1 GPa, at about 1, 20 and 30 K/ps). The learned PET-MAD-S 1.6 annealed each briefly and kept whichever of 380 or more local disturbances, swaps of unlike atoms among them, lowered it, and r²SCAN relaxed it to about zero stress. Such a glass can still settle further, and a deposited film can be more porous, less pure or crystalline.", "atoms_in_a_cell": {"Ni": 50, "Zr": 50}, "in_r²SCAN_without_spin": {"density_g_cm3": 7.52, "one_cell's_rough_bulk_modulus_GPa": 140, "states_at_the_Fermi_level_per_eV_and_atom": 0.84, "mean_Bader_charges_e": {"Ni": -1.28, "Zr": 1.28}}}, "over_the_hops": {"on_Ni_sites": {"substitution_energy_eV": {"count": 2, "mean": {"r²SCAN": -0.63, "PBEsol": -0.6, "RPBE": -0.43}, "r²SCAN's_range": [-0.72, -0.54], "r²SCAN's_standard_error": 0.09, "methods'_agreement_beyond_0.05_eV": {"on_each_member's_sign": {"agree": 2, "disagree": 0}, "on_each_pair's_order": {"agree": 1, "disagree": 0}}}, "binding_to_the_vacancy_eV": {"count": 2, "mean": {"r²SCAN": 0.16, "PBEsol": 0.15, "RPBE": 0.12}, "r²SCAN's_range": [0.07, 0.26], "r²SCAN's_standard_error": 0.09, "methods'_agreement_beyond_0.05_eV": {"on_each_member's_sign": {"agree": 1, "disagree": 0, "too_close_to_tell": 1}, "on_each_pair's_order": {"agree": 1, "disagree": 0}}}, "barrier_eV": {"count": 2, "mean": {"r²SCAN": 0.61, "PBEsol": 0.65, "RPBE": 0.59}, "r²SCAN's_range": [0.27, 0.96], "r²SCAN's_standard_error": 0.34, "methods'_agreement_beyond_0.05_eV": {"on_each_member's_sign": {"agree": 2, "disagree": 0}, "on_each_pair's_order": {"agree": 1, "disagree": 0}}}, "activation_over_the_host's_own_atom_eV": {"count": 2, "mean": {"r²SCAN": 0.06, "PBEsol": 0.09, "RPBE": 0.07}, "r²SCAN's_range": [0.02, 0.1], "r²SCAN's_standard_error": 0.04, "methods'_agreement_beyond_0.05_eV": {"on_each_member's_sign": {"agree": 1, "disagree": 0, "too_close_to_tell": 1}, "on_each_pair's_order": {"agree": 1, "disagree": 0}}}}, "on_Zr_sites": {"substitution_energy_eV": {"count": 2, "mean": {"r²SCAN": -0.68, "PBEsol": -0.73, "RPBE": -0.53}, "r²SCAN's_range": [-0.77, -0.58], "r²SCAN's_standard_error": 0.09, "methods'_agreement_beyond_0.05_eV": {"on_each_member's_sign": {"agree": 2, "disagree": 0}, "on_each_pair's_order": {"agree": 1, "disagree": 0}}}, "binding_to_the_vacancy_eV": {"count": 1, "mean": {"r²SCAN": -0.03, "PBEsol": 0.06, "RPBE": 0.07}, "methods'_agreement_beyond_0.05_eV": {"on_each_member's_sign": {"agree": 0, "disagree": 0, "too_close_to_tell": 1}}}, "barrier_eV": {"count": 1, "mean": {"r²SCAN": 0.3, "PBEsol": 0.31, "RPBE": 0.24}, "methods'_agreement_beyond_0.05_eV": {"on_each_member's_sign": {"agree": 1, "disagree": 0}}}, "activation_over_the_host's_own_atom_eV": {"count": 1, "mean": {"r²SCAN": 0.18, "PBEsol": 0.1, "RPBE": -0.01}, "methods'_agreement_beyond_0.05_eV": {"on_each_member's_sign": {"agree": 0, "disagree": 0, "too_close_to_tell": 1}}}}}, "hops": [{"hop": 1, "cell": 1, "between_sites_of": "Ni", "barrier_eV": {"r²SCAN": 0.27, "PBEsol": 0.27, "RPBE": 0.27}, "end_over_start_eV": {"r²SCAN": -0.28, "PBEsol": -0.33, "RPBE": -0.26}, "substitution_energy_eV": {"r²SCAN": -0.72, "PBEsol": -0.66, "RPBE": -0.5}, "binding_to_the_vacancy_eV": {"r²SCAN": 0.07, "PBEsol": 0.05, "RPBE": 0.04}, "activation_over_the_host's_own_atom_eV": {"r²SCAN": 0.02, "PBEsol": -0.02, "RPBE": 0.01}, "barrier_of_the_host's_own_atom_eV": {"r²SCAN": 0.18, "PBEsol": 0.24, "RPBE": 0.22}, "vacancy's_formation_energy_with_no_guest_eV": {"r²SCAN": 1.71, "PBEsol": 1.78, "RPBE": 1.68}, "log10_of_the_hop's_rate_per_s": {"100 °C": {"r²SCAN": 9.2, "PBEsol": 9.3, "RPBE": 9.2, "spread": 0.1}, "400 °C": {"r²SCAN": 11.1, "PBEsol": 11.1, "RPBE": 11.1, "spread": 0.0}}, "in_r²SCAN": {"with_no_vacancy": {"distance_from_the_site_Å": 0.3, "neighbours": {"Ni": {"count": 2, "shortest_Å": 2.42, "mean_Å": 2.51}, "Zr": {"count": 7, "shortest_Å": 2.71, "mean_Å": 2.84}}, "charge_e": -1.5, "volume_Å³": 22.4, "moment_μB": 0.0}, "at_the_start": {"neighbours": {"Ni": {"count": 1, "shortest_Å": 2.61, "mean_Å": 2.61}, "Zr": {"count": 7, "shortest_Å": 2.72, "mean_Å": 2.82}}, "charge_e": -1.69, "volume_Å³": 25.3, "moment_μB": 0.0, "atoms_near": "Ni -1.63 -1.67 1.18; Zr -1.87 -1.35 -1.45; Zr 2.52 -0.22 1.06; Zr 0.97 -2.56 -0.46; Zr -1.27 0.57 2.42; Zr 0.85 2.63 0.46; Zr 1.97 0.04 -2.18; Zr -0.83 1.67 -2.29; Zr 0.47 -2.18 2.62"}, "at_the_top": {"neighbours": {"Ni": {"count": 1, "shortest_Å": 2.5, "mean_Å": 2.5}, "Zr": {"count": 7, "shortest_Å": 2.72, "mean_Å": 2.93}}, "charge_e": -1.55, "volume_Å³": 26.1, "moment_μB": 0.0, "atoms_near": "Ni -0.71 -2.15 1.07; Zr -1.12 -1.79 -1.71; Zr -0.23 -0.20 2.74; Zr 0.13 1.21 -2.53; Zr 1.66 2.30 0.26; Zr -1.92 2.01 1.09; Zr 1.57 -2.62 -0.51; Zr 3.21 -0.54 0.72; Zr -3.43 -0.62 0.72"}, "moving_most_across_the_top": "the guest", "at_the_end": {"neighbours": {"Ni": {"count": 1, "shortest_Å": 2.71, "mean_Å": 2.71}, "Zr": {"count": 8, "shortest_Å": 2.7, "mean_Å": 2.84}}, "charge_e": -1.76, "volume_Å³": 24.5, "moment_μB": 0.0}, "jump_Å": 2.4, "neighbours_left_behind": 4, "other_atoms_that_moved_over_1_Å": [], "band": [[0.0, 0.0], [0.1, 0.08], [0.2, 0.17], [0.5, 0.14], [1.1, 0.23], [1.6, 0.06], [1.9, -0.17], [2.1, -0.17], [2.4, -0.26], [2.4, -0.31]], "moved_with_spin": false, "rise_in_the_cell's_pressure_from_start_to_top_GPa": 0.04, "estimated_change_at_a_relaxed_volume_eV": {"barrier": 0.0}}}, {"hop": 2, "cell": 1, "between_sites_of": "Zr", "barrier_eV": {"r²SCAN": 0.3, "PBEsol": 0.31, "RPBE": 0.24}, "end_over_start_eV": {"r²SCAN": -0.29, "PBEsol": -0.26, "RPBE": -0.18}, "substitution_energy_eV": {"r²SCAN": -0.77, "PBEsol": -0.83, "RPBE": -0.61}, "binding_to_the_vacancy_eV": {"r²SCAN": -0.03, "PBEsol": 0.06, "RPBE": 0.07}, "activation_over_the_host's_own_atom_eV": {"r²SCAN": 0.18, "PBEsol": 0.1, "RPBE": -0.01}, "barrier_of_the_host's_own_atom_eV": {"r²SCAN": 0.15, "PBEsol": 0.15, "RPBE": 0.18}, "vacancy's_formation_energy_with_no_guest_eV": {"r²SCAN": 2.95, "PBEsol": 3.17, "RPBE": 2.8}, "log10_of_the_hop's_rate_per_s": {"100 °C": {"r²SCAN": 8.8, "PBEsol": 8.7, "RPBE": 9.6, "spread": 0.9}, "400 °C": {"r²SCAN": 10.9, "PBEsol": 10.8, "RPBE": 11.3, "spread": 0.5}}, "in_r²SCAN": {"with_no_vacancy": {"distance_from_the_site_Å": 0.4, "neighbours": {"Ni": {"count": 4, "shortest_Å": 2.43, "mean_Å": 2.49}, "Zr": {"count": 6, "shortest_Å": 2.96, "mean_Å": 3.07}}, "charge_e": -0.66, "volume_Å³": 19.9, "moment_μB": 0.0}, "at_the_start": {"neighbours": {"Ni": {"count": 4, "shortest_Å": 2.44, "mean_Å": 2.49}, "Zr": {"count": 5, "shortest_Å": 2.86, "mean_Å": 3.06}}, "charge_e": -0.53, "volume_Å³": 21.3, "moment_μB": 0.0, "atoms_near": "Ni 2.08 0.44 1.19; Ni -2.47 0.07 -0.01; Ni 0.99 2.23 -0.42; Ni 0.80 -1.91 -1.54; Zr -1.72 -1.97 -1.17; Zr 2.47 0.23 -1.62; Zr -1.65 2.53 -0.10; Zr 2.21 -2.10 0.73; Ni -0.17 -3.12 0.75; Zr -1.92 -1.81 1.99; Zr 0.71 -0.20 3.46; Zr 0.87 2.74 2.09"}, "at_the_top": {"neighbours": {"Ni": {"count": 3, "shortest_Å": 2.44, "mean_Å": 2.5}, "Zr": {"count": 4, "shortest_Å": 2.89, "mean_Å": 2.98}}, "charge_e": -0.58, "volume_Å³": 23.2, "moment_μB": 0.0, "atoms_near": "Ni 1.37 1.71 1.08; Ni -2.16 -0.39 1.23; Ni 1.13 -2.27 -0.14; Zr -1.32 2.10 1.49; Zr 2.89 -0.23 -0.17; Zr -1.39 -2.55 0.40; Zr -2.73 1.06 -1.27; Ni -0.84 1.59 -2.82; Zr 0.62 3.26 -0.86; Ni 2.17 -1.20 -2.54"}, "moving_most_across_the_top": "the guest", "at_the_end": {"neighbours": {"Ni": {"count": 4, "shortest_Å": 2.32, "mean_Å": 2.46}, "Zr": {"count": 4, "shortest_Å": 2.82, "mean_Å": 2.95}}, "charge_e": -0.68, "volume_Å³": 20.6, "moment_μB": 0.0}, "jump_Å": 3.5, "neighbours_left_behind": 8, "other_atoms_that_moved_over_1_Å": ["Zr 1.2", "Ni 1.1"], "band": [[0.0, 0.0], [0.6, 0.14], [1.6, 0.32], [2.3, 0.28], [2.7, 0.12], [3.2, -0.1], [3.5, -0.37], [3.5, -0.44]], "other_bands'_tops_eV": ["0.33"], "moved_with_spin": false, "rise_in_the_cell's_pressure_from_start_to_top_GPa": -0.03, "estimated_change_at_a_relaxed_volume_eV": {"barrier": 0.0}}, "notes_on_the_results": {"doubts": ["At the end, a host atom lies over 1 Å from its place in the hop of the host's own atom."]}}, {"hop": 3, "cell": 2, "between_sites_of": "Zr", "no_barrier": "Beside this guest, a host atom (Zr) moved into the vacancy, so the guest doesn't make this hop.", "no_binding": "The vacancy didn't stay open beside this guest.", "substitution_energy_eV": {"r²SCAN": -0.58, "PBEsol": -0.64, "RPBE": -0.46}, "barrier_of_the_host's_own_atom_eV": {"r²SCAN": 0.14, "PBEsol": 0.2, "RPBE": 0.16}, "vacancy's_formation_energy_with_no_guest_eV": {"r²SCAN": 1.67, "PBEsol": 1.68, "RPBE": 1.5}, "in_r²SCAN": {"with_no_vacancy": {"distance_from_the_site_Å": 0.1, "neighbours": {"Ni": {"count": 6, "shortest_Å": 2.49, "mean_Å": 2.63}, "Zr": {"count": 6, "shortest_Å": 2.82, "mean_Å": 3.01}}, "charge_e": -0.74, "volume_Å³": 18.9, "moment_μB": 0.0}, "at_the_start": {"neighbours": {"Ni": {"count": 5, "shortest_Å": 2.37, "mean_Å": 2.5}, "Zr": {"count": 4, "shortest_Å": 2.78, "mean_Å": 2.86}}, "charge_e": -0.78, "volume_Å³": 19.1, "moment_μB": 0.0, "atoms_near": "Ni 2.16 0.82 -0.53; Ni 0.10 2.05 -1.31; Ni 0.26 -1.89 1.63; Ni 1.47 0.33 2.05; Ni 0.57 -0.14 -2.56; Zr 0.35 -2.44 -1.29; Zr 0.09 2.35 1.52; Zr -2.17 -0.19 -1.90; Zr -2.08 -0.72 1.99; Ni -2.37 -2.38 -0.28; Zr 2.80 -1.70 0.98; Zr -2.85 2.07 0.23"}}}, {"hop": 4, "cell": 3, "between_sites_of": "Ni", "barrier_eV": {"r²SCAN": 0.96, "PBEsol": 1.03, "RPBE": 0.91}, "end_over_start_eV": {"r²SCAN": 0.65, "PBEsol": 0.67, "RPBE": 0.6}, "substitution_energy_eV": {"r²SCAN": -0.54, "PBEsol": -0.54, "RPBE": -0.37}, "binding_to_the_vacancy_eV": {"r²SCAN": 0.26, "PBEsol": 0.25, "RPBE": 0.21}, "activation_over_the_host's_own_atom_eV": {"r²SCAN": 0.1, "PBEsol": 0.19, "RPBE": 0.12}, "barrier_of_the_host's_own_atom_eV": {"r²SCAN": 0.6, "PBEsol": 0.59, "RPBE": 0.57}, "vacancy's_formation_energy_with_no_guest_eV": {"r²SCAN": 1.24, "PBEsol": 1.26, "RPBE": 1.25}, "log10_of_the_hop's_rate_per_s": {"100 °C": {"r²SCAN": 0.0, "PBEsol": -1.1, "RPBE": 0.6, "spread": 1.7}, "400 °C": {"r²SCAN": 6.0, "PBEsol": 5.4, "RPBE": 6.4, "spread": 1.0}}, "in_r²SCAN": {"with_no_vacancy": {"distance_from_the_site_Å": 0.3, "neighbours": {"Ni": {"count": 1, "shortest_Å": 2.69, "mean_Å": 2.69}, "Zr": {"count": 8, "shortest_Å": 2.69, "mean_Å": 2.8}}, "charge_e": -1.8, "volume_Å³": 23.1, "moment_μB": 0.0}, "at_the_start": {"neighbours": {"Ni": {"count": 1, "shortest_Å": 2.67, "mean_Å": 2.67}, "Zr": {"count": 8, "shortest_Å": 2.73, "mean_Å": 2.81}}, "charge_e": -1.87, "volume_Å³": 24.0, "moment_μB": 0.0, "atoms_near": "Ni 0.69 2.32 1.12; Zr -2.49 -0.96 -0.57; Zr 2.32 0.98 -1.08; Zr -1.69 1.36 1.71; Zr 1.00 -2.52 -0.52; Zr -0.82 2.17 -1.54; Zr 1.88 0.19 2.07; Zr -0.91 -1.91 1.99; Zr 0.23 -0.56 -2.92"}, "at_the_top": {"neighbours": {"Zr": {"count": 7, "shortest_Å": 2.67, "mean_Å": 2.8}}, "charge_e": -1.72, "volume_Å³": 25.8, "moment_μB": 0.0, "atoms_near": "Zr -1.02 -0.93 -2.29; Zr 0.64 2.40 1.02; Zr 0.31 -0.63 2.62; Zr -2.60 -0.65 0.59; Zr 2.41 -0.02 -1.43; Zr -0.55 -2.89 0.35; Zr 0.17 2.25 -2.06; Ni 2.76 0.87 1.98"}, "moving_most_across_the_top": "the guest", "at_the_end": {"neighbours": {"Ni": {"count": 1, "shortest_Å": 2.63, "mean_Å": 2.63}, "Zr": {"count": 7, "shortest_Å": 2.72, "mean_Å": 2.83}}, "charge_e": -1.6, "volume_Å³": 24.2, "moment_μB": 0.0}, "jump_Å": 3.28, "neighbours_left_behind": 6, "other_atoms_that_moved_over_1_Å": [], "band": [[0.0, 0.0], [0.1, 0.08], [0.3, 0.34], [0.7, 0.57], [1.4, 0.7], [1.8, 0.74], [2.1, 0.75], [2.5, 0.9], [3.0, 0.73], [3.3, 0.62]], "moved_with_spin": false, "rise_in_the_cell's_pressure_from_start_to_top_GPa": 0.5, "estimated_change_at_a_relaxed_volume_eV": {"barrier": 0.0}}}], "run_times": ["r²SCAN relaxations and elastic bands in our DFT code, for a hop into a vacancy, 3 runs (99 atoms): 35 to 52 s each on one H200.", "searches for lower electronic states, and single points in r²SCAN, PBEsol and RPBE, in our DFT code, 7 runs (99 to 100 atoms): 38 to 144 s each on one H200.", "a search for paths on the learned potential PET-MAD-S 1.6, 4 runs (99 atoms): 510 to 787 s each on 4 vCPUs (AMD EPYC).", "r²SCAN relaxations and elastic bands in our DFT code, for a hop into a vacancy, 5 runs (99 atoms): 28 to 58 s each on one H100.", "searches for lower electronic states, and single points in r²SCAN, PBEsol and RPBE, in our DFT code, 8 runs (99 to 100 atoms): 43 to 130 s each on one H100.", "r²SCAN relaxations in our DFT code, of a guest on the host's site, 4 runs (100 atoms): 233 to 314 s each on 8 vCPUs (AMD EPYC 9755, Intel Xeon 6975P-C).", "r²SCAN relaxation of an element's crystal in our DFT code, 3 runs (1 to 2 atoms): 7 to 12 s each on 8 vCPUs (AMD EPYC).", "PBEsol relaxation of an element's crystal in our DFT code, 3 runs (1 to 2 atoms): 6 to 8 s each on 8 vCPUs (AMD EPYC).", "RPBE relaxation of an element's crystal in our DFT code, 3 runs (1 to 2 atoms): 7 to 9 s each on 8 vCPUs (AMD EPYC)."]}